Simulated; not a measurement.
{"title": "Electromigration barriers: the Si adatom on RuSi(110)", "crystal": {"formula": "RuSi", "structure": "CsCl type", "space group": "Pm-3m (221)", "r²SCAN conventional cell's edges in Å, and its angles": [2.914, 2.914, 2.914, 90.0, 90.0, 90.0]}, "face": "An ideal cut, bare and relaxed, with no search for a reconstruction or segregation. It has Ru and Si outermost. Of the 5 densest lattice planes that were compared, this has the lowest r²SCAN surface energy, as the mean of a cut's two sides.", "method": "Plane-wave PAW DFT, in a periodic slab of 80 atoms, 8.3 Å thick, with its lowest layers held, about 15 Å of vacuum and a dipole correction, at the perfect crystal's lattice at 0 K, with no spin–orbit coupling or zero-point energy. The learned potential PET-MAD proposed the starting structures, and gives none of the values. Structures and vibrations are r²SCAN's, without spin, with 0.25 eV of Gaussian smearing and k-points about 0.21 Å⁻¹ apart. Energies are single points on an interpolated mesh that is twice as fine, extrapolated from 0.15 eV of smearing to none, each with a search for lower electronic and magnetic states at 0.31 Å⁻¹. PBEsol and RPBE take those structures, scaled to their own volumes of the crystal. The smooth cutoff's middle is 450 eV in r²SCAN and 360 eV in the others. The vibrations of form 2 were run separately, in 2 minutes on an H100, and aren't among its listed runs.", "lab_check": "This method missed its lab check. The main method differed from 11 measured barriers of a metal's own adatom, on faces of Al, Cu, Ir, Rh and W, by 22% on average (9 too high), and gave no value for 1 more. Our limit for passing is 20%. Vacancies, formation energies and compounds' faces are unchecked.", "our_tests": "In r²SCAN, on pure metals, larger slabs moved 47 defects' easiest barriers on average by 5% of their mean size (0.29 eV at most, and 8 by over 10%), their formation energies by 10% (0.22 eV, and 22), and 39 activation energies by 4% (0.28 eV, and 7). Denser k-points moved barriers and activation energies by under 1% on average, and δD's prefactor by up to twofold. Compounds' faces weren't tested so. A search can miss a lower form or route. ", "about": "As this defect travels it carries 1 Si atom with it. A migration barrier is the highest saddle of the lowest route found on which the defect advances without end, over the lowest form that has the same atoms, which needn't lie on that route. How much it carries depends on its number too, so the activation energy adds its formation energy, with atoms taken from or given to the bulk. That is an effective energy at 300 °C, with the chemical potentials that the bulk's single defects set at the exact composition. δD is its number per area in equilibrium, with its vibrations' entropy, times its diffusion coefficient and an atom's volume, on a terrace with no steps or thermal expansion. Neither δD nor the activation energy is given where it forms for under 0.15 eV in this slab, since a face with so cheap a defect wouldn't stay as it was cut. Rates are from classical harmonic transition-state theory, with the forms in equilibrium with each other, and are poor for barriers under about 0.15 eV. All methods use r²SCAN's vibrations of all the free atoms, in which any mode under 0.7 THz counts as that, but for a saddle's unstable one. Diffusion is that of a walk on the listed hops. A hop with no prefactor of its own takes that of r²SCAN's limiting one, and a form with no vibrations of its own takes the entropy of r²SCAN's lowest. The walk's count of parallel paths can be threefold off. The temperatures stand for a working chip, an accelerated test and the hottest step in making its wiring, at zero pressure. The current's force isn't calculated here. Lengths are in Å, volumes in Å³, charges in e and moments in μB. Bader charges are rough, and are left out where the program found their basins unstable.", "search": {"about": "The potential tried the extra atom's hops, alone and in exchange with a neighbour. The defect could have at most two further misplaced atoms or empty sites, within about 5 Å, and no deeper than 1.6 Å. It sought no saddle over 7 eV. r²SCAN screened the likely hops by single points, and refined the lowest routes by climbing-image elastic bands.", "on the potential": {"forms": 6, "elastic bands": 26}, "in r²SCAN": {"single points": 8, "relaxations": 3, "elastic bands": 2}}, "supercell": [[5.8275, -8.2413, 0.0], [5.8275, 8.2413, 0.0], [0.0, 0.0, 23.0]], "top layers of the clean face, in r²SCAN": {"Si": {"mean Bader charge": 0.44}, "Ru": {"mean Bader charge": -0.71}}, "forms, with energies over each method's lowest": [{"form": 1, "energy, eV": {"r²SCAN": 0.0, "PBEsol": 0.0, "RPBE": 0.0}, "in r²SCAN": {"parts": [{"part": "Si adatom", "height over the top": 1.77, "straight beneath": "Si, 3.8 down", "neighbours": {"Ru": "2 at 2.33", "Si": "2 at 2.80"}, "Bader charge": 0.61}], "structure": {"elements, in order": "Si16Ru16Si25Ru24", "positions": [[1.4569, 2.0603, 6.5], [1.4569, 0.0, 8.5603], [4.3706, -2.0603, 6.5], [4.3706, -4.1207, 8.5603], [4.3706, 2.0603, 6.5], [4.3706, 0.0, 8.5603], [4.3706, 6.181, 6.5], [4.3706, 4.1207, 8.5603], [7.2844, -2.0603, 6.5], [7.2844, -4.1207, 8.5603], [7.2844, 2.0603, 6.5], [7.2844, 0.0, 8.5603], [1.4569, -2.0603, 6.5], [7.2844, 4.1207, 8.5603], [4.3706, -6.181, 6.5], [10.1981, 0.0, 8.5603], [0.0, 0.0, 6.5], [5.8275, -6.181, 8.5603], [2.9138, -4.1207, 6.5], [2.9138, -2.0603, 8.5603], [2.9138, 0.0, 6.5], [2.9138, 2.0603, 8.5603], [2.9138, 4.1207, 6.5], [8.7413, -2.0603, 8.5603], [5.8275, -4.1207, 6.5], [5.8275, -2.0603, 8.5603], [5.8275, 0.0, 6.5], [5.8275, 2.0603, 8.5603], [5.8275, 4.1207, 6.5], [5.8275, 6.181, 8.5603], [8.7413, 0.0, 6.5], [8.7413, 2.0603, 8.5603], [1.4569, 2.0681, 10.6262], [1.4568, 0.0008, 12.7165], [1.4568, 1.9949, 14.7323], [4.3706, -2.061, 10.6128], [4.3236, -4.1206, 12.6718], [4.3515, -2.0519, 14.8094], [4.3708, 2.0609, 10.6127], [4.3706, 0.0, 12.7217], [4.39, 2.0522, 14.8092], [4.3708, 6.1804, 10.6128], [4.4174, 4.1207, 12.6721], [4.3898, 6.1894, 14.8093], [7.2844, -2.0681, 10.6262], [7.2844, -4.1206, 12.7643], [7.2844, -1.9947, 14.7327], [7.2844, 2.0555, 10.6161], [7.2844, -0.0006, 12.7167], [7.2845, 2.0643, 14.7833], [1.4569, -2.0555, 10.616], [7.2842, 4.1208, 12.7149], [1.4571, -2.0641, 14.7836], [4.3705, -6.1804, 10.6127], [10.1982, 0.0001, 12.7218], [4.3519, -6.1893, 14.8097], [1.456, 4.1219, 16.551], [-0.0007, 0.0166, 10.6124], [5.8258, -6.1403, 12.6572], [-0.0024, -0.0087, 14.6439], [2.9097, -4.1207, 10.5936], [2.9145, -2.0555, 12.6166], [2.9221, -4.1207, 14.6353], [2.9145, 0.0165, 10.6123], [2.9157, 2.1008, 12.6571], [2.9163, -0.0089, 14.644], [2.915, 4.1207, 10.5978], [8.7433, -2.101, 12.6574], [2.926, 4.1201, 14.7493], [5.8262, -4.1207, 10.5978], [5.8257, -2.1008, 12.6571], [5.8141, -4.1202, 14.7488], [5.8268, -0.0164, 10.6124], [5.827, 2.0558, 12.6167], [5.825, 0.0091, 14.6438], [5.8315, 4.1207, 10.5936], [5.8269, 6.1858, 12.6166], [5.8187, 4.121, 14.6355], [8.7421, -0.0166, 10.6125], [8.742, 2.0556, 12.6167], [8.7439, 0.0089, 14.6439]]}}}, {"form": 2, "energy, eV": {"r²SCAN": 0.11, "PBEsol": 0.2, "RPBE": 0.12}, "in r²SCAN": {"parts": [{"part": "Si adatom", "height over the top": 1.65, "straight beneath": "Ru, 3.8 down", "neighbours": {"Si": "2 at 2.38", "Ru": "2 at 2.63"}}], "its vibrations' entropy over form 1's, in k": -1.1, "its share of these defects at 300 °C": 0.03}}, {"form": 3, "energy, eV": {"r²SCAN": 0.18, "PBEsol": 0.44, "RPBE": 0.25}, "in r²SCAN": {"parts": [{"part": "Si adatom", "height over the top": 1.39, "straight beneath": "no atom", "neighbours": {"Ru": "2 at 2.31", "Si": "1 at 2.36"}}], "dumbbell": "Si and Si share Si's site, 2.36 Å apart.", "other atoms far off any site, with that distance": [["Si", 1.82]]}}], "hops, with energies likewise": [{"hop": 1, "from form": 3, "to form": 1, "moves": ["Si goes 1.82 Å, from off the sites to Si's site"], "saddle, eV": {"r²SCAN": 0.32, "PBEsol": 0.42, "RPBE": 0.29}, "r²SCAN Vineyard prefactor from form 1, THz": 3.1}, {"hop": 2, "from form": 2, "to form": 1, "moves": ["Si goes 2.53 Å"], "saddle, eV": {"r²SCAN": 0.43, "PBEsol": 0.48, "RPBE": 0.38}, "r²SCAN Vineyard prefactor from form 1, THz": 1.2}], "directions": {"along [001]": {"the hops in one period of r²SCAN's route, each in some orientation and sense": [2, 2], "limiting hop": {"r²SCAN": 2, "PBEsol": 2, "RPBE": 2}, "migration barrier, eV": {"r²SCAN": 0.43, "PBEsol": 0.48, "RPBE": 0.38, "spread": "0.10 eV, or 23% of their mean size"}, "activation energy, with its formation, eV": {"r²SCAN": 0.6, "PBEsol": 0.83, "RPBE": 0.6, "spread": "0.23 eV, or 34% of their mean size"}, "rates": {"r²SCAN unstable mode, i THz": 3.0, "r²SCAN Vineyard prefactor from form 1, in the fixed cell, THz": 1.2, "log10 of the passages over one such saddle each way, per second, over the number of defects in the lowest form": {"100 °C": {"r²SCAN": 6.3, "PBEsol": 5.7, "RPBE": 7.0, "spread": 1.3}, "300 °C": {"r²SCAN": 8.3, "PBEsol": 7.9, "RPBE": 8.8, "spread": 0.9}, "400 °C": {"r²SCAN": 8.9, "PBEsol": 8.5, "RPBE": 9.3, "spread": 0.8}}}, "log10 of the defect's own diffusion coefficient at 300 °C, in cm²/s": {"r²SCAN": -6.8, "PBEsol": -7.2, "RPBE": -6.3}, "limiting saddle, in r²SCAN": {"moving atoms": [{"element": "Si", "off the straight line": 0.12, "neighbours": {"Ru": "1 at 2.35, 1 at 3.10", "Si": "1 at 2.38, 1 at 2.91"}}], "structure": {"elements, in order": "Si16Ru16Si25Ru24", "positions": [[1.4569, 2.0603, 6.5], [1.4569, 0.0, 8.5603], [4.3706, -2.0603, 6.5], [4.3706, -4.1207, 8.5603], [4.3706, 2.0603, 6.5], [4.3706, 0.0, 8.5603], [4.3706, 6.181, 6.5], [4.3706, 4.1207, 8.5603], [7.2844, -2.0603, 6.5], [7.2844, -4.1207, 8.5603], [7.2844, 2.0603, 6.5], [7.2844, 0.0, 8.5603], [1.4569, -2.0603, 6.5], [7.2844, 4.1207, 8.5603], [4.3706, -6.181, 6.5], [10.1981, 0.0, 8.5603], [0.0, 0.0, 6.5], [5.8275, -6.181, 8.5603], [2.9138, -4.1207, 6.5], [2.9138, -2.0603, 8.5603], [2.9138, 0.0, 6.5], [2.9138, 2.0603, 8.5603], [2.9138, 4.1207, 6.5], [8.7413, -2.0603, 8.5603], [5.8275, -4.1207, 6.5], [5.8275, -2.0603, 8.5603], [5.8275, 0.0, 6.5], [5.8275, 2.0603, 8.5603], [5.8275, 4.1207, 6.5], [5.8275, 6.181, 8.5603], [8.7413, 0.0, 6.5], [8.7413, 2.0603, 8.5603], [1.4561, 2.0641, 10.6206], [1.4587, -0.0175, 12.7101], [1.3259, 1.9251, 14.7067], [4.3704, -2.0622, 10.618], [4.3821, -4.1201, 12.7308], [4.3726, -2.0626, 14.8134], [4.3667, 2.0596, 10.62], [4.3613, 0.0043, 12.7416], [4.3235, 2.0559, 14.8039], [4.3682, 6.1794, 10.6066], [4.413, 4.1242, 12.6769], [4.3592, 6.1728, 14.7795], [7.2789, -2.0602, 10.6157], [7.2859, -4.0967, 12.7527], [7.2789, -2.0332, 14.7474], [7.2811, 2.0568, 10.6195], [7.2749, 0.003, 12.7224], [7.2995, 2.0568, 14.7663], [1.4611, -2.0655, 10.6172], [7.3015, 4.1153, 12.724], [1.4582, -2.09, 14.7655], [4.3634, -6.1814, 10.6043], [10.1796, -0.0061, 12.703], [4.3671, -6.195, 14.8102], [2.2508, 3.0271, 16.5989], [0.0002, -0.0015, 10.605], [5.8224, -6.1858, 12.6318], [-0.0413, -0.0757, 14.6198], [2.9179, -4.1165, 10.6012], [2.9184, -2.058, 12.6325], [2.9517, -4.1188, 14.6553], [2.9103, 0.0167, 10.6183], [2.9105, 2.1087, 12.6733], [2.8803, -0.0107, 14.6637], [2.9165, 4.1154, 10.6003], [8.737, -2.051, 12.606], [2.9807, 4.1926, 14.693], [5.8303, -4.1234, 10.6104], [5.8227, -2.064, 12.6495], [5.8713, -4.1483, 14.696], [5.8206, -0.0115, 10.6028], [5.8255, 2.0455, 12.6184], [5.8084, 0.0118, 14.6655], [5.8317, 4.1106, 10.5897], [5.8317, 6.1546, 12.6073], [5.8444, 4.085, 14.6371], [8.7401, 0.0078, 10.5908], [8.7445, 2.0649, 12.6227], [8.7276, 0.0143, 14.6444]]}}}, "across [001]": {"the hops in one period of r²SCAN's route, each in some orientation and sense": [1, 1], "limiting hop": {"r²SCAN": 1, "PBEsol": 1, "RPBE": 1}, "migration barrier, eV": {"r²SCAN": 0.32, "PBEsol": 0.42, "RPBE": 0.29, "spread": "0.13 eV, or 39% of their mean size"}, "activation energy, with its formation, eV": {"r²SCAN": 0.48, "PBEsol": 0.78, "RPBE": 0.51, "spread": "0.29 eV, or 50% of their mean size"}, "rates": {"r²SCAN unstable mode, i THz": 2.6, "r²SCAN Vineyard prefactor from form 1, in the fixed cell, THz": 3.1, "log10 of the passages over one such saddle each way, per second, over the number of defects in the lowest form": {"100 °C": {"r²SCAN": 8.2, "PBEsol": 6.8, "RPBE": 8.6, "spread": 1.8}, "300 °C": {"r²SCAN": 9.7, "PBEsol": 8.8, "RPBE": 10.0, "spread": 1.2}, "400 °C": {"r²SCAN": 10.1, "PBEsol": 9.3, "RPBE": 10.3, "spread": 1.0}}}, "log10 of the defect's own diffusion coefficient at 300 °C, in cm²/s": {"r²SCAN": -5.4, "PBEsol": -6.2, "RPBE": -5.1}, "limiting saddle, in r²SCAN": {"moving atoms": [{"element": "Si", "off the straight line": 0.21, "neighbours": {"Si": "1 at 2.31, 1 at 2.82", "Ru": "1 at 2.34, 1 at 2.42"}, "Bader charge": 0.32}], "structure": {"elements, in order": "Si16Ru16Si25Ru24", "positions": [[1.4569, 2.0603, 6.5], [1.4569, 0.0, 8.5603], [4.3706, -2.0603, 6.5], [4.3706, -4.1207, 8.5603], [4.3706, 2.0603, 6.5], [4.3706, 0.0, 8.5603], [4.3706, 6.181, 6.5], [4.3706, 4.1207, 8.5603], [7.2844, -2.0603, 6.5], [7.2844, -4.1207, 8.5603], [7.2844, 2.0603, 6.5], [7.2844, 0.0, 8.5603], [1.4569, -2.0603, 6.5], [7.2844, 4.1207, 8.5603], [4.3706, -6.181, 6.5], [10.1981, 0.0, 8.5603], [0.0, 0.0, 6.5], [5.8275, -6.181, 8.5603], [2.9138, -4.1207, 6.5], [2.9138, -2.0603, 8.5603], [2.9138, 0.0, 6.5], [2.9138, 2.0603, 8.5603], [2.9138, 4.1207, 6.5], [8.7413, -2.0603, 8.5603], [5.8275, -4.1207, 6.5], [5.8275, -2.0603, 8.5603], [5.8275, 0.0, 6.5], [5.8275, 2.0603, 8.5603], [5.8275, 4.1207, 6.5], [5.8275, 6.181, 8.5603], [8.7413, 0.0, 6.5], [8.7413, 2.0603, 8.5603], [1.4584, 2.0684, 10.6204], [1.4592, 0.0184, 12.7297], [4.372, -2.0618, 10.6067], [4.3288, -4.1232, 12.6758], [4.3607, -2.0647, 14.8208], [4.3481, 2.0606, 10.6413], [4.3833, 0.0042, 12.7016], [4.2881, 2.041, 14.7942], [4.3705, 6.1802, 10.6098], [4.4038, 4.1187, 12.6837], [4.3576, 6.1676, 14.82], [7.2853, -2.0611, 10.6236], [7.275, -4.1254, 12.7873], [7.2971, -1.9782, 14.702], [7.2845, 2.0538, 10.62], [7.2911, 0.0019, 12.7221], [7.2854, 2.0567, 14.7576], [1.455, -2.0651, 10.6204], [7.2782, 4.1048, 12.7269], [1.4593, -2.1229, 14.717], [4.3909, -6.1799, 10.6404], [10.205, 0.0077, 12.7227], [4.4831, -6.1779, 14.7916], [1.5847, 1.6233, 15.4852], [1.3933, 3.6944, 16.5016], [0.0074, 0.0048, 10.612], [5.8087, -6.1376, 12.6325], [0.0213, -0.0332, 14.6579], [2.9138, -4.1316, 10.5858], [2.9088, -2.0897, 12.6084], [2.9174, -4.1634, 14.6427], [2.9078, 0.0018, 10.6114], [2.9222, 2.092, 12.6387], [2.9487, -0.0814, 14.6365], [2.9103, 4.1233, 10.5957], [8.747, -2.0755, 12.6351], [2.9064, 4.1568, 14.7299], [5.8281, -4.1149, 10.5915], [5.8291, -2.0548, 12.6133], [5.772, -3.9971, 14.7141], [5.8228, 0.0016, 10.591], [5.8297, 2.0523, 12.6209], [5.8306, 0.0211, 14.6495], [5.8239, 4.1171, 10.5948], [5.8294, 6.1719, 12.6242], [5.7932, 4.0935, 14.647], [8.7485, -0.0106, 10.5981], [8.733, 2.0468, 12.6166], [8.7671, 0.0113, 14.6519]]}}}}, "for reference, copper's adatom on (111), calculated alike": {"migration barrier, eV": {"r²SCAN": 0.05, "PBEsol": 0.05, "RPBE": 0.05}, "activation energy, with its formation, eV": {"r²SCAN": 0.94, "PBEsol": 0.99, "RPBE": 0.75}}, "run_times": ["r²SCAN relaxation of the crystal, and its stresses in each functional, in the DFT code (2 atoms): 18 s on 16 vCPUs (AMD EPYC).", "r²SCAN relaxation of the clean face in the DFT code (10 atoms): 8 s on 16 vCPUs (AMD EPYC).", "r²SCAN relaxation, 4 runs (80 to 81 atoms): 28 to 87 s each on 16 vCPUs (AMD EPYC).", "r²SCAN single point, with a search for lower electronic states, in the DFT code (80 atoms): 358 s on 16 vCPUs (AMD EPYC).", "PBEsol single point, with a search for lower electronic states, in the DFT code (80 atoms): 142 s on 16 vCPUs (AMD EPYC).", "RPBE single point, with a search for lower electronic states, in the DFT code (80 atoms): 169 s on 16 vCPUs (AMD EPYC).", "r²SCAN vibrations in the DFT code, 4 runs (80 to 81 atoms): 25 to 346 s each on one H200.", "search for forms and paths on a learned potential (81 atoms): 518 s on 16 vCPUs (AMD EPYC).", "r²SCAN single points on proposed structures in the DFT code, 2 runs (81 atoms): 81 to 193 s each on 16 vCPUs (AMD EPYC).", "r²SCAN climbing-image elastic band in the DFT code, 2 runs (81 atoms): 23 to 29 s each on one H200.", "r²SCAN single point, with a search for lower electronic states, in the DFT code, 5 runs (81 atoms): 22 to 28 s each on one H200.", "PBEsol single point, with a search for lower electronic states, in the DFT code, 5 runs (81 atoms): 17 to 25 s each on one H200.", "RPBE single point, with a search for lower electronic states, in the DFT code, 4 runs (81 atoms): 12 to 20 s each on one H200.", "RPBE single point, with a search for lower electronic states, in the DFT code (81 atoms): 18 s on one H100."]}